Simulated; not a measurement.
{"formula": "CaY2Si3O10", "space_group": "P-1", "property": "refractive index and optical absorption", "method": {"name": "r²SCAN by independent particles, moved to HSE06's gap, without excitons, local fields, phonons or spin–orbit coupling", "program": "dft", "known_error": "In our tests on 54 crystals with direct gaps over 1.2 eV, it missed the refractive index measured below the gap by 3% on average, while Abbe numbers were about a quarter too high, and absorption near the edge was often only half the measured."}, "notes": ["The onsets share the error of HSE06's gap. In our tests on 19 crystals other than halides to which it gave over 6 eV, HSE06 missed the measured gap, mostly an edge of absorption, by 0.65 eV on average, and was usually too narrow.", "The remaining notes are on the crystal's structure and ground state.", "The gap in r²SCAN is typically 20 to 30% too narrow, by our tests."], "values": {"refractive_index_at_long_wavelengths": 1.71, "electronic_permittivity": 2.94, "refractive_index_at_589_nm": 1.73, "refractive_index_at_589_nm_by_polarisation": {"at 19° from b": 1.72, "at 35° from c": 1.73, "at 41° from a": 1.74}, "birefringence_at_long_wavelengths": 0.016, "birefringence_at_589_nm": 0.016, "abbe_number": 65, "onset_of_direct_absorption_at_1_per_μm_eV": 7.26, "onset_above_band_gap_eV": 0.44, "onset_of_direct_absorption_at_10_per_μm_eV": 7.87, "direct_absorption_at_589_nm_per_μm": 0, "efficiency_of_an_ideal_solar_cell_0.5_μm_thick_by_direct_absorption_percent": 0.0}, "structure": {"cell": {"a": 6.67, "b": 6.817, "c": 9.191, "alpha": 72.89, "beta": 85.99, "gamma": 87.61}, "sites": [["Ca", "2i", 0.1071, 0.4271, 0.3136], ["Y", "2i", 0.3378, 0.2427, 0.6841], ["Y", "2i", 0.3631, 0.7501, 0.9926], ["Si", "2i", 0.169, 0.2322, 0.043], ["Si", "2i", 0.1669, 0.8659, 0.3337], ["Si", "2i", 0.3772, 0.7542, 0.6284], ["O", "2i", 0.0243, 0.2796, 0.6063], ["O", "2i", 0.0332, 0.706, 0.0435], ["O", "2i", 0.1061, 0.093, 0.2222], ["O", "2i", 0.2453, 0.5535, 0.7108], ["O", "2i", 0.2612, 0.9024, 0.4814], ["O", "2i", 0.3165, 0.4028, 0.0713], ["O", "2i", 0.3236, 0.108, 0.9539], ["O", "2i", 0.3307, 0.7457, 0.2485], ["O", "2i", 0.3873, 0.897, 0.7411], ["O", "2i", 0.4091, 0.3172, 0.4361]], "relaxed_in": "r²SCAN", "starting_structure": "a guess, made by putting other elements into another crystal's structure, and relaxing or resizing it with learned potentials"}, "ground_state": {"method": "r²SCAN", "program": "dft", "energy_above_hull_meV_per_atom": 2, "magnetic_order": "none"}, "notes_on_the_results": {"notes": ["Every transition is moved up by 1.07 eV, which makes the least direct gap 6.91 eV, as in HSE06. The band gap in HSE06 is 6.82 eV, and without phonons nothing is absorbed between the two.", "The transition across r²SCAN's least direct gap, at Γ, is weak: its Kane energy 2|p|²/m is 0.30 eV, as a mean over polarisations. The first transition at that point whose mean Kane energy is 1 eV or more lies 0.86 eV higher.", "Direct absorption that is under 1 per μm, but can still matter in a thick piece, begins at the least direct gap of 6.91 eV.", "Some polarisation reaches 1 per μm at 7.10 eV, and at 7.43 eV all of them do, a spread of 0.32 eV. The first polarisation lies at 16° from b and the last at 43° from c, 71° apart.", "Up to 14 eV, the mean ε₂, smoothed, has a peak of 3.7 at 11.7 eV."]}, "run_times": {"this_property": ["HSE06 single point with band energies (32 atoms, 18 k-points, bands at 7 k-points): 44 s on 16 vCPUs (AMD EPYC).", "r²SCAN single point with independent-particle optics, 2 runs (32 atoms, 48 k-points): 20 s (1 k-point for the optics, 92 empty bands) and 9.1 min (125 empty bands) on 16 vCPUs (AMD EPYC).", "Together these used 2.7 vCPU-hours."]}}